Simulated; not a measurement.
{"material": "amorphous Zr₀.₆Ge₀.₄O₂ on 3C-SiC", "family": "amorphous insulators on silicon, germanium and other cubic channels", "design": {"channel": "3C-SiC", "host": "Zr", "guest": "Ge", "share": 0.4, "nitrogen": 0}, "what": "one periodic stack of amorphous Zr₀.₆Ge₀.₄O₂ and 3C-SiC(001), with two interfaces", "formula": "Zr17C60Ge11O76Si70", "method": "A stack is periodic, with two abrupt interfaces on 3C-SiC(001), and has no native oxide, interlayer, hydrogen or fixed charge. Both of the channel's faces end in Si. The insulator has just enough extra anions to take the electrons of the faces' cut bonds. The insulator was melted and quenched between the faces by the learned potential PET-MAD, with every mass set to 25 u, under restraints that keep the channel whole, its back bonds free of anions, the anions apart and the film unpolarised. Then r²SCAN relaxed it for up to about eight steps at one k-point, with the channel's inner planes held, and lined up the two sides by the potentials at their atoms. The insulator's edges are medians over 6 cells of the glass alone, which PET-MAD quenched and r²SCAN relaxed. They are from PBE0 with 1/ε∞ of exact exchange, in one snapshot of PET-MAD's zero-point and 300 K vibrations. The channel's edges are HSE06's at r²SCAN's lattice, with the valence edge raised as spin–orbit coupling raises r²SCAN's. The code is our DFT code, but for the channel's lattice and spin–orbit shift and the glass's ε∞, which are VASP's.", "check_against_measurements": {"summary": "This method failed its check, against internal photoemission from one group on 12 channels and photoemission from seven groups on silicon. Between channels, a change in the insulator's conduction edge over the channel's valence edge was 0.68 eV off (root mean square), where 0.5 was allowed and predicting no change gives 0.70. A change of insulator was 0.69 eV off for electrons, against 0.64, and 0.87 for holes, against 0.92. Without silica, both were about twice as far off as predicting no change. Against internal photoemission, the conduction edges of insulators other than silica lay 0.5 eV too low on silicon, on average, and 0.5 eV too high on germanium. Barriers for holes were 0.7 eV too high on average, and Al₂O₃'s and HfO₂'s on silicon 0.9 to 2.3 eV too high. Nine of the alloy channels weren't compared, SiGe among them. The channel's gap, which the barrier for electrons subtracts, is unchecked, as are the density, the permittivity and the bonds.", "properties": {}}, "caveats": ["The potential feels no long-range field, and it sets where the ions near the interface end up, and so the interface's dipole. Melting eight pairs again in r²SCAN moved their mean barriers by up to 0.7 eV, and the standard errors leave that out.", "A stack has a gap if r²SCAN gives it over 0.3 eV at its one k-point. The others are averaged in, and the mean is unsound if they are the majority.", "By our own rule, a cell is partly crystallised if its cations' strongest Bragg peak is over half a perfect crystal's. Glassy ones have 0.15 to 0.4 of it, and some lie between.", "The hybrid's gaps of these glasses can miss those of real films by about 2 eV either way. Silica's is 9.9 eV against a measured 8.9 (Afanas'ev and Stesmans, 2000)."], "this_stack": {"electron_barrier_ev": 2.08, "hole_barrier_ev": 1.821, "r2scan_gap_at_one_k_point_ev": 2.652}, "mean_of_all_stacks": {"electron_barrier_ev": 1.628, "hole_barrier_ev": 2.273, "percent_with_a_gap": 100.0}, "partly_crystallised": false, "strongest_bragg_peak_of_the_cations": 0.286, "mean_atom_of_the_channel_faces": {"bonds_to_insulator_anions": 2.0, "bonds_to_insulator_cations": 0.0, "bonds_along_the_face": 0.0, "share_with_under_four_bonds": 0.0}, "largest_force_left_ev_angstrom": 0.143, "quench_ps": 13.8, "structure_from_learned_potential": {"lattice_angstrom": [[8.708, 4.354, 0.0], [-4.354, 8.708, 0.0], [0.0, 0.0, 31.414]], "sites_fractional": [["Si", 0.0217, 0.0153, 0.421], ["Si", 0.3117, 0.1047, 0.4133], ["Si", 0.2259, 0.423, 0.4208], ["Si", 0.5186, 0.5052, 0.4121], ["Si", 0.3837, 0.796, 0.4114], ["Si", 0.6676, 0.885, 0.4174], ["Si", 0.5927, 0.1955, 0.4123], ["Si", 0.8766, 0.2901, 0.4192], ["Si", 0.8016, 0.6007, 0.4118], ["Si", 0.0971, 0.698, 0.4137], ["C", 0.2512, 0.261, 0.3844], ["C", 0.3468, 0.9513, 0.3788], ["C", 0.4494, 0.649, 0.3789], ["C", 0.5518, 0.35, 0.3793], ["C", 0.6469, 0.0422, 0.3815], ["C", 0.7457, 0.7511, 0.3807], ["C", 0.851, 0.4449, 0.3817], ["C", 0.9495, 0.1504, 0.3837], ["C", 0.0452, 0.8551, 0.3842], ["C", 0.1527, 0.5496, 0.3811], ["Si", 0.099, 0.2045, 0.3484], ["Si", 0.1958, 0.9014, 0.3462], ["Si", 0.2998, 0.5988, 0.3453], ["Si", 0.3993, 0.303, 0.3463], ["Si", 0.499, 0.9981, 0.3454], ["Si", 0.5992, 0.7002, 0.3451], ["Si", 0.7021, 0.3989, 0.3456], ["Si", 0.8006, 0.0963, 0.3477], ["Si", 0.8975, 0.8037, 0.3474], ["Si", 0.0013, 0.4964, 0.3469], ["C", 0.15, 0.05, 0.3119], ["C", 0.45, 0.15, 0.3119], ["C", 0.35, 0.45, 0.3119], ["C", 0.65, 0.55, 0.3119], ["C", 0.55, 0.85, 0.3119], ["C", 0.85, 0.95, 0.3119], ["C", 0.75, 0.25, 0.3119], ["C", 0.05, 0.35, 0.3119], ["C", 0.95, 0.65, 0.3119], ["C", 0.25, 0.75, 0.3119], ["Si", 0.0, 0.0, 0.2772], ["Si", 0.3, 0.1, 0.2772], ["Si", 0.2, 0.4, 0.2772], ["Si", 0.5, 0.5, 0.2772], ["Si", 0.4, 0.8, 0.2772], ["Si", 0.7, 0.9, 0.2772], ["Si", 0.6, 0.2, 0.2772], ["Si", 0.9, 0.3, 0.2772], ["Si", 0.8, 0.6, 0.2772], ["Si", 0.1, 0.7, 0.2772], ["C", 0.25, 0.25, 0.2426], ["C", 0.35, 0.95, 0.2426], ["C", 0.45, 0.65, 0.2426], ["C", 0.55, 0.35, 0.2426], ["C", 0.65, 0.05, 0.2426], ["C", 0.75, 0.75, 0.2426], ["C", 0.85, 0.45, 0.2426], ["C", 0.95, 0.15, 0.2426], ["C", 0.05, 0.85, 0.2426], ["C", 0.15, 0.55, 0.2426], ["Si", 0.1, 0.2, 0.2079], ["Si", 0.2, 0.9, 0.2079], ["Si", 0.3, 0.6, 0.2079], ["Si", 0.4, 0.3, 0.2079], ["Si", 0.5, 1.0, 0.2079], ["Si", 0.6, 0.7, 0.2079], ["Si", 0.7, 0.4, 0.2079], ["Si", 0.8, 0.1, 0.2079], ["Si", 0.9, 0.8, 0.2079], ["Si", 1.0, 0.5, 0.2079], ["C", 0.15, 0.05, 0.1733], ["C", 0.45, 0.15, 0.1733], ["C", 0.35, 0.45, 0.1733], ["C", 0.65, 0.55, 0.1733], ["C", 0.55, 0.85, 0.1733], ["C", 0.85, 0.95, 0.1733], ["C", 0.75, 0.25, 0.1733], ["C", 0.05, 0.35, 0.1733], ["C", 0.95, 0.65, 0.1733], ["C", 0.25, 0.75, 0.1733], ["Si", 0.0, 0.0, 0.1386], ["Si", 0.3, 0.1, 0.1386], ["Si", 0.2, 0.4, 0.1386], ["Si", 0.5, 0.5, 0.1386], ["Si", 0.4, 0.8, 0.1386], ["Si", 0.7, 0.9, 0.1386], ["Si", 0.6, 0.2, 0.1386], ["Si", 0.9, 0.3, 0.1386], ["Si", 0.8, 0.6, 0.1386], ["Si", 0.1, 0.7, 0.1386], ["C", 0.25, 0.25, 0.104], ["C", 0.35, 0.95, 0.104], ["C", 0.45, 0.65, 0.104], ["C", 0.55, 0.35, 0.104], ["C", 0.65, 0.05, 0.104], ["C", 0.75, 0.75, 0.104], ["C", 0.85, 0.45, 0.104], ["C", 0.95, 0.15, 0.104], ["C", 0.05, 0.85, 0.104], ["C", 0.15, 0.55, 0.104], ["Si", 0.0953, 0.1986, 0.067], ["Si", 0.1966, 0.9023, 0.0689], ["Si", 0.2994, 0.6016, 0.0708], ["Si", 0.4029, 0.3035, 0.0679], ["Si", 0.5006, 0.0062, 0.0693], ["Si", 0.5978, 0.7034, 0.0709], ["Si", 0.6965, 0.4008, 0.068], ["Si", 0.8032, 0.1015, 0.0674], ["Si", 0.9023, 0.7992, 0.0703], ["Si", 0.9996, 0.4984, 0.0699], ["C", 0.1429, 0.0477, 0.0302], ["C", 0.4552, 0.1558, 0.0307], ["C", 0.3482, 0.4566, 0.0353], ["C", 0.6432, 0.5574, 0.0352], ["C", 0.5486, 0.8547, 0.0369], ["C", 0.8557, 0.9448, 0.0342], ["C", 0.7506, 0.2533, 0.0308], ["C", 0.0465, 0.3522, 0.0332], ["C", 0.9505, 0.649, 0.0363], ["C", 0.2503, 0.7506, 0.0366], ["Si", 0.9992, 0.9617, 0.9922], ["Si", 0.2979, 0.1053, 0.9996], ["Si", 0.2016, 0.3978, 0.001], ["Si", 0.4852, 0.5352, 0.0009], ["Si", 0.3941, 0.8178, 0.0036], ["Si", 0.7029, 0.8905, 0.0042], ["Si", 0.6146, 0.1843, 0.9928], ["Si", 0.8929, 0.3308, 0.9959], ["Si", 0.7948, 0.6121, 0.0032], ["Si", 0.107, 0.6829, 0.003], ["O", 0.5574, 0.6549, 0.6016], ["Zr", 0.3424, 0.1947, 0.564], ["O", 0.3051, 0.6858, 0.8022], ["O", 0.1778, 0.4602, 0.7582], ["Zr", 0.9667, 0.507, 0.5054], ["O", 0.1554, 0.543, 0.9762], ["O", 0.7571, 0.4362, 0.5223], ["O", 0.816, 0.5143, 0.5983], ["O", 0.5177, 0.5702, 0.5139], ["O", 0.4442, 0.6838, 0.9764], ["O", 0.3849, 0.4632, 0.4413], ["O", 0.378, 0.4861, 0.6492], ["O", 0.875, 0.9396, 0.8093], ["O", 0.4162, 0.2481, 0.8817], ["Zr", 0.3464, 0.8858, 0.7988], ["O", 0.8562, 0.2044, 0.8615], ["O", 0.3823, 0.9353, 0.8657], ["O", 0.8894, 0.2599, 0.6235], ["Zr", 0.8024, 0.1268, 0.9164], ["O", 0.1989, 0.6864, 0.6096], ["O", 0.2443, 0.7425, 0.4384], ["Ge", 0.5491, 0.5494, 0.647], ["O", 0.8896, 0.4448, 0.7984], ["O", 0.0368, 0.928, 0.5361], ["Ge", 0.5125, 0.2569, 0.7746], ["O", 0.9919, 0.3454, 0.5424], ["O", 0.9642, 0.968, 0.7269], ["O", 0.7448, 0.7514, 0.9766], ["O", 0.6726, 0.8508, 0.5577], ["O", 0.7512, 0.8901, 0.4601], ["O", 0.8387, 0.4795, 0.9758], ["Zr", 0.7679, 0.7738, 0.8095], ["O", 0.8919, 0.4868, 0.6919], ["O", 0.2504, 0.253, 0.9758], ["Ge", 0.916, 0.4351, 0.6369], ["O", 0.5004, 0.4342, 0.9625], ["O", 0.1147, 0.6274, 0.5307], ["O", 0.8299, 0.1171, 0.5388], ["O", 0.3504, 0.9578, 0.9756], ["Ge", 0.2444, 0.5155, 0.612], ["O", 0.6602, 0.5536, 0.4371], ["O", 0.3994, 0.9031, 0.7381], ["O", 0.6288, 0.3869, 0.6472], ["Zr", 0.8346, 0.9093, 0.5175], ["Zr", 0.0074, 0.3663, 0.7485], ["O", 0.4681, 0.6083, 0.8874], ["Zr", 0.0517, 0.1654, 0.5162], ["Zr", 0.1, 0.1793, 0.6411], ["O", 0.6268, 0.0209, 0.8847], ["Ge", 0.8083, 0.6518, 0.7006], ["O", 0.9239, 0.2499, 0.9535], ["O", 0.6389, 0.6491, 0.684], ["O", 0.7265, 0.2427, 0.4392], ["O", 0.1779, 0.0524, 0.4389], ["Zr", 0.5238, 0.4144, 0.8998], ["O", 0.4527, 0.1111, 0.8055], ["O", 0.052, 0.2521, 0.6972], ["Ge", 0.7906, 0.3297, 0.827], ["O", 0.6823, 0.4162, 0.8627], ["O", 0.9514, 0.0324, 0.467], ["O", 0.3145, 0.2107, 0.6336], ["O", 0.5856, 0.0449, 0.6403], ["O", 0.6875, 0.2552, 0.7859], ["O", 0.9952, 0.1961, 0.7823], ["O", 0.9002, 0.7637, 0.6678], ["O", 0.0865, 0.9737, 0.645], ["O", 0.4421, 0.4157, 0.7914], ["O", 0.256, 0.2044, 0.5074], ["O", 0.5663, 0.813, 0.8148], ["Ge", 0.0358, 0.8681, 0.6868], ["O", 0.9313, 0.998, 0.9466], ["O", 0.5171, 0.8412, 0.4381], ["O", 0.0676, 0.8158, 0.9751], ["O", 0.3631, 0.9759, 0.5755], ["O", 0.1341, 0.1516, 0.5765], ["Zr", 0.6773, 0.6204, 0.5476], ["O", 0.8126, 0.6865, 0.7537], ["Zr", 0.5518, 0.7878, 0.8792], ["O", 0.4017, 0.6131, 0.7234], ["O", 0.3348, 0.7614, 0.5238], ["O", 0.3026, 0.435, 0.5644], ["O", 0.9496, 0.6423, 0.4385], ["O", 0.9677, 0.3202, 0.4604], ["O", 0.5526, 0.2397, 0.5743], ["Zr", 0.5235, 0.8875, 0.6059], ["O", 0.7438, 0.7369, 0.8709], ["O", 0.6398, 0.2426, 0.9438], ["O", 0.4151, 0.806, 0.6538], ["O", 0.1668, 0.7598, 0.7043], ["Zr", 0.5058, 0.2224, 0.6577], ["O", 0.8492, 0.6915, 0.5175], ["O", 0.4856, 0.2298, 0.7206], ["O", 0.1612, 0.472, 0.4667], ["Ge", 0.3309, 0.5426, 0.7701], ["Zr", 0.7602, 0.2865, 0.5667], ["Zr", 0.1927, 0.8227, 0.5619], ["O", 0.661, 0.0244, 0.9757], ["Ge", 0.0029, 0.0198, 0.7791], ["O", 0.1617, 0.9616, 0.7954], ["O", 0.4537, 0.1487, 0.4385], ["Ge", 0.348, 0.7747, 0.7035], ["O", 0.0993, 0.4238, 0.6303], ["Zr", 0.3144, 0.5636, 0.5095], ["Ge", 0.4749, 0.0928, 0.8631]]}, "structure_after_r2scan": {"lattice_angstrom": [[8.708, 4.354, 0.0], [-4.354, 8.708, 0.0], [0.0, 0.0, 31.414]], "sites_fractional": [["Si", 0.0239, 0.0107, 0.4211], ["Si", 0.3133, 0.1056, 0.4132], ["Si", 0.2299, 0.4149, 0.4211], ["Si", 0.5223, 0.5066, 0.4115], ["Si", 0.3846, 0.7961, 0.412], ["Si", 0.6705, 0.8817, 0.4196], ["Si", 0.5941, 0.196, 0.4122], ["Si", 0.8727, 0.2964, 0.4168], ["Si", 0.8057, 0.6011, 0.4125], ["Si", 0.0983, 0.701, 0.4131], ["C", 0.2537, 0.2597, 0.3836], ["C", 0.3468, 0.9515, 0.3794], ["C", 0.4506, 0.6499, 0.3792], ["C", 0.5532, 0.3504, 0.379], ["C", 0.6484, 0.0405, 0.3826], ["C", 0.7471, 0.7515, 0.3813], ["C", 0.8491, 0.4476, 0.3801], ["C", 0.95, 0.1498, 0.385], ["C", 0.0481, 0.8568, 0.3831], ["C", 0.154, 0.547, 0.3828], ["Si", 0.0997, 0.2037, 0.3485], ["Si", 0.1973, 0.9021, 0.3461], ["Si", 0.3006, 0.5982, 0.3459], ["Si", 0.4008, 0.3032, 0.3461], ["Si", 0.5, 0.9975, 0.3461], ["Si", 0.6005, 0.7012, 0.3455], ["Si", 0.7019, 0.4, 0.345], ["Si", 0.8007, 0.0957, 0.3482], ["Si", 0.898, 0.804, 0.3475], ["Si", 0.0017, 0.4967, 0.3472], ["C", 0.15, 0.05, 0.3119], ["C", 0.45, 0.15, 0.3119], ["C", 0.35, 0.45, 0.3119], ["C", 0.65, 0.55, 0.3119], ["C", 0.55, 0.85, 0.3119], ["C", 0.85, 0.95, 0.3119], ["C", 0.75, 0.25, 0.3119], ["C", 0.05, 0.35, 0.3119], ["C", 0.95, 0.65, 0.3119], ["C", 0.25, 0.75, 0.3119], ["Si", 0.0, 0.0, 0.2772], ["Si", 0.3, 0.1, 0.2772], ["Si", 0.2, 0.4, 0.2772], ["Si", 0.5, 0.5, 0.2772], ["Si", 0.4, 0.8, 0.2772], ["Si", 0.7, 0.9, 0.2772], ["Si", 0.6, 0.2, 0.2772], ["Si", 0.9, 0.3, 0.2772], ["Si", 0.8, 0.6, 0.2772], ["Si", 0.1, 0.7, 0.2772], ["C", 0.25, 0.25, 0.2426], ["C", 0.35, 0.95, 0.2426], ["C", 0.45, 0.65, 0.2426], ["C", 0.55, 0.35, 0.2426], ["C", 0.65, 0.05, 0.2426], ["C", 0.75, 0.75, 0.2426], ["C", 0.85, 0.45, 0.2426], ["C", 0.95, 0.15, 0.2426], ["C", 0.05, 0.85, 0.2426], ["C", 0.15, 0.55, 0.2426], ["Si", 0.1, 0.2, 0.2079], ["Si", 0.2, 0.9, 0.2079], ["Si", 0.3, 0.6, 0.2079], ["Si", 0.4, 0.3, 0.2079], ["Si", 0.5, 1.0, 0.2079], ["Si", 0.6, 0.7, 0.2079], ["Si", 0.7, 0.4, 0.2079], ["Si", 0.8, 0.1, 0.2079], ["Si", 0.9, 0.8, 0.2079], ["Si", 1.0, 0.5, 0.2079], ["C", 0.15, 0.05, 0.1733], ["C", 0.45, 0.15, 0.1733], ["C", 0.35, 0.45, 0.1733], ["C", 0.65, 0.55, 0.1733], ["C", 0.55, 0.85, 0.1733], ["C", 0.85, 0.95, 0.1733], ["C", 0.75, 0.25, 0.1733], ["C", 0.05, 0.35, 0.1733], ["C", 0.95, 0.65, 0.1733], ["C", 0.25, 0.75, 0.1733], ["Si", 0.0, 0.0, 0.1386], ["Si", 0.3, 0.1, 0.1386], ["Si", 0.2, 0.4, 0.1386], ["Si", 0.5, 0.5, 0.1386], ["Si", 0.4, 0.8, 0.1386], ["Si", 0.7, 0.9, 0.1386], ["Si", 0.6, 0.2, 0.1386], ["Si", 0.9, 0.3, 0.1386], ["Si", 0.8, 0.6, 0.1386], ["Si", 0.1, 0.7, 0.1386], ["C", 0.25, 0.25, 0.104], ["C", 0.35, 0.95, 0.104], ["C", 0.45, 0.65, 0.104], ["C", 0.55, 0.35, 0.104], ["C", 0.65, 0.05, 0.104], ["C", 0.75, 0.75, 0.104], ["C", 0.85, 0.45, 0.104], ["C", 0.95, 0.15, 0.104], ["C", 0.05, 0.85, 0.104], ["C", 0.15, 0.55, 0.104], ["Si", 0.096, 0.1983, 0.0674], ["Si", 0.1976, 0.9003, 0.0689], ["Si", 0.3003, 0.6001, 0.0705], ["Si", 0.4031, 0.3023, 0.068], ["Si", 0.5012, 0.0037, 0.0692], ["Si", 0.5974, 0.7005, 0.0705], ["Si", 0.6977, 0.3995, 0.0679], ["Si", 0.8039, 0.0996, 0.0679], ["Si", 0.9023, 0.7977, 0.0705], ["Si", 0.9995, 0.498, 0.0699], ["C", 0.1438, 0.0464, 0.0312], ["C", 0.4564, 0.154, 0.0312], ["C", 0.3487, 0.4544, 0.0352], ["C", 0.6425, 0.5541, 0.0344], ["C", 0.5484, 0.8506, 0.0369], ["C", 0.8552, 0.9421, 0.0349], ["C", 0.7543, 0.2507, 0.0315], ["C", 0.0474, 0.3516, 0.0339], ["C", 0.9493, 0.6481, 0.0363], ["C", 0.251, 0.7484, 0.0366], ["Si", 0.0023, 0.9604, 0.9951], ["Si", 0.2988, 0.1026, 0.0004], ["Si", 0.2015, 0.3959, 0.0015], ["Si", 0.4846, 0.5265, 0.9994], ["Si", 0.3951, 0.8124, 0.0031], ["Si", 0.7024, 0.888, 0.0047], ["Si", 0.6186, 0.1793, 0.9953], ["Si", 0.8969, 0.3297, 0.9964], ["Si", 0.7944, 0.6098, 0.0033], ["Si", 0.1068, 0.6816, 0.0034], ["O", 0.6109, 0.5867, 0.6073], ["Zr", 0.3898, 0.1213, 0.5691], ["O", 0.373, 0.6045, 0.8111], ["O", 0.2343, 0.3964, 0.7632], ["Zr", 0.9929, 0.4452, 0.5118], ["O", 0.154, 0.5412, 0.9772], ["O", 0.7855, 0.3708, 0.5303], ["O", 0.8805, 0.4469, 0.6005], ["O", 0.5434, 0.5068, 0.5182], ["O", 0.4449, 0.6772, 0.976], ["O", 0.39, 0.4645, 0.4413], ["O", 0.4349, 0.4137, 0.653], ["O", 0.9188, 0.8993, 0.8061], ["O", 0.4452, 0.1975, 0.8861], ["Zr", 0.4008, 0.8064, 0.8095], ["O", 0.9288, 0.1443, 0.8605], ["O", 0.44, 0.8737, 0.8745], ["O", 0.9435, 0.1927, 0.6272], ["Zr", 0.8301, 0.1317, 0.9151], ["O", 0.2731, 0.6229, 0.6116], ["O", 0.2427, 0.7474, 0.438], ["Ge", 0.6054, 0.482, 0.6528], ["O", 0.9233, 0.3623, 0.7945], ["O", 0.0712, 0.861, 0.5345], ["Ge", 0.5559, 0.1767, 0.7777], ["O", 0.0218, 0.2592, 0.5388], ["O", 0.0472, 0.9047, 0.7292], ["O", 0.7428, 0.7493, 0.9751], ["O", 0.7041, 0.7844, 0.5601], ["O", 0.75, 0.8716, 0.4639], ["O", 0.8375, 0.4767, 0.9761], ["Zr", 0.8222, 0.7298, 0.811], ["O", 0.9502, 0.4183, 0.6957], ["O", 0.2498, 0.25, 0.9772], ["Ge", 0.9731, 0.3687, 0.6405], ["O", 0.4914, 0.4202, 0.9612], ["O", 0.1464, 0.5605, 0.5399], ["O", 0.859, 0.0394, 0.5471], ["O", 0.3501, 0.9551, 0.977], ["Ge", 0.3011, 0.4482, 0.6158], ["O", 0.6626, 0.5533, 0.4374], ["O", 0.445, 0.8277, 0.7481], ["O", 0.6862, 0.32, 0.6529], ["Zr", 0.8577, 0.851, 0.5174], ["Zr", 0.0689, 0.2938, 0.7518], ["O", 0.5608, 0.5687, 0.8904], ["Zr", 0.1033, 0.0814, 0.5194], ["Zr", 0.1486, 0.1046, 0.6446], ["O", 0.6724, 0.9951, 0.8884], ["Ge", 0.8685, 0.582, 0.7058], ["O", 0.9409, 0.2575, 0.9533], ["O", 0.6986, 0.5802, 0.6896], ["O", 0.7282, 0.2415, 0.4388], ["O", 0.1774, 0.0637, 0.4407], ["Zr", 0.5581, 0.3654, 0.9028], ["O", 0.4828, 0.0457, 0.8111], ["O", 0.1022, 0.1829, 0.6996], ["Ge", 0.8342, 0.2497, 0.8265], ["O", 0.7276, 0.3106, 0.8692], ["O", 0.9673, 0.9939, 0.4693], ["O", 0.3602, 0.14, 0.6377], ["O", 0.6338, 0.9783, 0.6448], ["O", 0.7299, 0.1599, 0.7896], ["O", 0.0904, 0.1269, 0.7855], ["O", 0.9595, 0.6943, 0.6727], ["O", 0.146, 0.8961, 0.6466], ["O", 0.5007, 0.34, 0.7963], ["O", 0.3045, 0.1256, 0.5128], ["O", 0.6253, 0.7682, 0.8224], ["Ge", 0.1008, 0.793, 0.6898], ["O", 0.9341, 0.002, 0.9504], ["O", 0.5172, 0.8416, 0.439], ["O", 0.0673, 0.8154, 0.9763], ["O", 0.4076, 0.9034, 0.5807], ["O", 0.1778, 0.0748, 0.5802], ["Zr", 0.7054, 0.5564, 0.5495], ["O", 0.8769, 0.624, 0.7586], ["Zr", 0.6357, 0.7511, 0.8886], ["O", 0.4639, 0.5404, 0.7297], ["O", 0.3562, 0.701, 0.5214], ["O", 0.3449, 0.3629, 0.5677], ["O", 0.9533, 0.6493, 0.4371], ["O", 0.9567, 0.3517, 0.4557], ["O", 0.5955, 0.173, 0.5827], ["Zr", 0.5688, 0.8198, 0.6115], ["O", 0.823, 0.7007, 0.873], ["O", 0.657, 0.2403, 0.9472], ["O", 0.4783, 0.7361, 0.6624], ["O", 0.2263, 0.679, 0.7074], ["Zr", 0.5548, 0.1577, 0.6602], ["O", 0.8746, 0.6294, 0.5178], ["O", 0.5285, 0.1566, 0.7236], ["O", 0.1822, 0.4181, 0.4714], ["Ge", 0.3909, 0.4686, 0.7758], ["Zr", 0.8072, 0.2166, 0.5725], ["Zr", 0.2272, 0.7563, 0.564], ["O", 0.6569, 0.0214, 0.9775], ["Ge", 0.0728, 0.9514, 0.7827], ["O", 0.2081, 0.8665, 0.8063], ["O", 0.4541, 0.1522, 0.4382], ["Ge", 0.4062, 0.7022, 0.711], ["O", 0.1556, 0.3579, 0.6345], ["Zr", 0.3406, 0.4996, 0.513], ["Ge", 0.5088, 0.0418, 0.8685]]}, "definitions": "The barrier for holes is the channel's valence edge less the insulator's, and that for electrons is the insulator's conduction edge less the channel's. By our own rule, the glass's valence edge passes over one filled level for every 20 anions, which in oxides usually puts it 0.2 to 0.7 eV under the highest, and with nitrogen can put it further. Its conduction edge passes over up to as many empty levels that are spread over fewer than ten atoms.", "run_times": ["r²SCAN and HSE06 on the channel's crystal in our DFT code (8 atoms): 9 s on 16 vCPUs (AMD EPYC).", "melt, quench and vibrations of the glass with PET-MAD, 6 runs (105 atoms): 1,960 to 2,184 s each on 4 vCPUs (AMD EPYC).", "r²SCAN relaxation of the glass in our DFT code, 6 runs (105 atoms): 187 to 581 s each on 16 vCPUs (AMD EPYC, Intel Xeon).", "levels of the glass in our DFT code, once with HSE06 and twice with dielectric-dependent PBE0, 6 runs (105 atoms): 316 to 490 s each on 16 vCPUs (AMD EPYC).", "melt and quench of the insulator on the channel with PET-MAD, 10 runs (234 atoms): 622 to 1,656 s each on 16 vCPUs (AMD EPYC, Intel Xeon).", "r²SCAN relaxation of the stack in our DFT code, 10 runs (234 atoms): 103 to 192 s each on 16 vCPUs (AMD EPYC)."]}